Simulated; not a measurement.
{"formula": "Hf2CoAs2", "space_group": "P6_3/mmc", "property": "magnetic ground state among collinear orders", "method": {"name": "r²SCAN", "program": "dft", "known_error": "On metals of V to Ni other than oxides and halides in our tests, it told rightly whether a magnet has a net moment or is an antiferromagnet in 82 of 96, made strong magnets' net moments 14% too large on average, and gave moments to 13 of 22 that have no magnetic order. Its competing phases and elements may have used any of our builds. Put on one zero, their energies agreed within 0.13 meV per atom in nine of ten, but about one magnetic run in fifty ended in another state."}, "notes": ["The moments are spins alone, and a site's is that within a sphere whose radius is about 0.4 of its atom's shortest bond.", "A label such as As1 counts that element's sites, in the structure's order.", "The values with spin–orbit coupling rest on a further run, with no atom moved and the spins started along c. All the others leave it out.", "Moments that are too large can reverse the polarisation's sign, as they do in iron.", "r²SCAN puts the magnetic metals Cr, Fe and Co too low in energy beside many of their compounds, so one that has been made can seem unstable, most of all where that element is among its competing phases.", "In our tests r²SCAN made most magnetic metals' net moments too large, a few by over half. A weak moment can be several times too large, and even a large one may not be real."], "caution": "Some of these results are doubtful; see the notes after them.", "structure": {"cell": {"a": 3.976, "c": 12.354}, "sites": [["Hf", "4f", "1/3", "2/3", 0.6167], ["Co", "2b", 0, 0, 0.25], ["As", "2a", 0, 0, 0], ["As", "2c", "1/3", "2/3", 0.25]], "relaxed_in": "r²SCAN", "starting_structure": "a calculated one from the Alexandria database"}, "values": {"magnetic_order": "ferromagnetic", "kind_of_order_is_decided_in_this_method": false, "net_moment_μB_per_formula_unit": 0.84, "magnetisation_T": 0.12, "site_moments_μB": {"Co": 0.83, "As1": 0.03}, "spin_polarisation_at_fermi_level_percent": -36, "with_spin_orbit": {"sizes_of_spin_moments_μB": {"Co": 0.83}, "net_spin_moment_μB_per_formula_unit": 0.83}, "without_it_on_the_same_k_points": {"sizes_of_spin_moments_μB": {"Co": 0.83}, "net_spin_moment_μB_per_formula_unit": 0.83}, "list_of_orders": [{"order": "parallel spins", "energy_meV_per_magnetic_atom": 0}, {"order": "spins opposed in 2/3 of the Co–Co pairs at 3.98 Å, none at 6.18 Å and 1/3 at 6.89 Å", "energy_meV_per_magnetic_atom": 6.6}, {"order": "spins opposed in 2/3 of the Co–Co pairs at 3.98 Å, none at 6.18 Å and 2/3 at 6.89 Å", "energy_meV_per_magnetic_atom": 7.0}, {"order": "spins opposed in none of the Co–Co pairs at 3.98 Å, half at 6.18 Å and none at 6.89 Å", "energy_meV_per_magnetic_atom": 16.3}]}, "ground_state": {"method": "r²SCAN", "program": "dft", "energy_above_hull_meV_per_atom": 84}, "notes_on_the_results": {"notes": ["By their coarse meshes of k-points, the list's energies can be several meV off.", "The polarisation is averaged over about 0.1 eV, and is negative since it favours the minority spin.", "The magnetic order is undecided, since the lowest states are too close to rank with confidence. One of them has opposed spins and no net moment, and the values are for another.", "This is the lowest state found from eight collinear starts. The list's distances and energies, per Co, are from rougher runs with fewer k-points, on the structure relaxed from parallel spins. With the two compared states relaxed and with the full k-points, the best other state (spins opposed in 2/3 of the pairs at 3.98 Å, none at 6.18 Å and 2/3 at 6.89 Å) lies 3.7 meV per Co higher. The list leaves out further states, from +29 up."]}}